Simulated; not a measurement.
{"film": "amorphous In–Ga–Zn oxide (In:Ga:Zn = 2:1:3)", "defect": "an oxygen vacancy", "series": "Oxygen vacancies in amorphous In–Ga–Zn oxide (In:Ga:Zn = 2:1:3), from site to site", "method": "Plane-wave PAW DFT in our DFT code, at the one k-point (¼, ¼, ¼) and at the film's own fixed lattice. r²SCAN found the structures, with the middle of a smooth cutoff at 330 eV in the searches and then at 540 eV. HSE06, DD-PBE0 and HISS are single points at those structures, at 510 eV. DD-PBE0 has 1/ε∞ = 0.26 of exact exchange, by the film's calculated ε∞, and HISS is a double range-separated hybrid. An even number of electrons was relaxed without spin, and then tested for a lower magnetic state in r²SCAN, but in the hybrids only at saddles with a narrow gap. \"HSE06, relaxed\" is no single point, but has each structure converged again in HSE06. At each charge DFT relaxed starting structures about the site, and for a full shell that stayed there a learned potential proposed more. The lowest form at the site was taken, which needn't be the lowest in the cell. Where hops were searched, it then settled, step by step, into any lower minimum that it reaches with its electrons kept, either over less than 0.2 eV or, if that minimum is no hop away, by a way no higher than its lowest hop. Values are for the settled form unless they say otherwise. A vacancy lies at that O site of the perfect film which is left over when all O are matched to those by the least movement, so it can move while trapped electrons stay on some of the same metals. An ionised one often settles at another site, and its main level then includes that move. Annealing, which wasn't done, would let an ionised one find lower sites and the glass close up further about it, and so raise its levels. A formation energy has the Fermi level at the conduction edge, counts O from ½O₂ and H from ½H₂ at rest, and has Kumagai and Oba's correction for a charge's images. A level (q/q′) is the Fermi level at which those charges tie. Levels are counted from the same method's conduction edge in the perfect cell, with its atoms at rest, so a negative one is in the gap and a positive one in the band. That edge is at Γ, from a 2×2×2 mesh. Electrons that spread over more than a quarter of the atoms are the band's, and give no value. Atoms' shares and charges, lengths and harmonic wavenumbers are r²SCAN's. A free energy adds the ideal gas and three modes for each atom that comes or goes, and no other change in the film's vibrations or edges. To see whether the glass itself had relaxed, each full shell's form was undone, with any missing O put back in the best of up to 25 holes. A form one hop away wasn't, and may include such a gain. It's the end of one of the lowest few hops, and others may end lower. In, Ga and Zn count as bonded to O within 2.65, 2.35 and 2.5 Å, and to H within 2.45, 2.2 and 2.25. A bond to O is broken or made if it passes that by 0.15 Å on both sides. Coordinates are in Å from the O, the vacant site, the H or the middle of two H.", "film's_making": "The film is modelled by 7 cubic, periodic and stoichiometric cells of 162 atoms, with no surface and no hydrogen of their own. A learned potential cooled each from a melt, at 10 K/ps from 1,900 to 700 K, at no pressure. 3 more of this film's cells were dropped for beginning to crystallise. r²SCAN relaxed the cells to zero pressure, though a cube keeps a shear stress of about 1 GPa, and aged them: it put a vacancy (neutral, and +2) or a proton at each O, or a hydride beside each metal atom, relaxed, undid that and relaxed again, and kept any form that was over 0.04 eV lower with no O–O or metal–metal bond. A wider search can still find lower ones. A sputtered or ALD film isn't made so, and its structure may differ.", "known_errors": "At 34 sites r²SCAN's search was repeated with twice the effort and another seed. Of their 60 forms, 49 kept their energy within 0.05 eV. Seven came out lower, by up to 0.4 eV (about 30% of r²SCAN's gap), and four higher, by up to 0.75. Forms in five compositions were relaxed again in cells eight times as large, in r²SCAN at the lower cutoff and with no new search. Some bare vacancies then gave their electrons to the band, and fell by 0.4 to 1.5 eV (30% of r²SCAN's gap or more), so the small cell can hold forms that a film wouldn't. They were all three neutral ones whose filled level lay within 0.3 eV of the conduction edge, three of 13 from there to 0.7, and seven of nine at +1 within 0.6, but none of 13 deeper forms. With electrons kept at the defect, 39 levels moved by 0.05 eV (root mean square; 4% of that gap), and 81 formation energies by 0.06, but 20 others, in which more than five atoms move over 0.5 Å, by 0.18 (15%). At the same structures, 16 r²SCAN levels differed in VASP by 0.04 eV, and 40 formation energies by 0.07 (root mean squares; 3 and 5% of the gap). From each method's conduction edge, 29 levels lay on average 0.57 eV higher in r²SCAN than in the RPA with G₀W₀'s edge, and 0.40 higher in HSE06 (19 and 14% of G₀W₀'s gap). DD-PBE0's and HISS's differed from the RPA's by 2 and 5% of it (root mean squares), though their gaps are 17% wider. Where the ionised vacancy barely stays at its site, how far it settles depends on the search. ", "lab_check": "We found no measured thermodynamic level or formation energy of this defect in an amorphous film, so those and their trends with composition are unchecked. In crystalline ZnO, each method makes the vacancy deep, with no stable +1 charge, as is observed. Its filled level's depth there was 32% (1.0 eV) less than its absorption peak's energy in HSE06, which misses our bar of 0.8 eV, and 9 to 11% less in DD-PBE0 and HISS. With no bar set, 53 neutral vacancies' filled levels in amorphous InGaZnO₄ were compared with the mean optical depths of states in two sorts of transistor, which were put down to vacancies only by comparison with DFT. On average HSE06's were 17 and 31% too shallow, DD-PBE0's 36 and 13% too deep, and HISS's within 15%. HSE06's gap of amorphous InGaZnO₄ is 21% under measured ones, and DD-PBE0's and HISS's are 8 to 9% over.", "cell": {"atoms": "In24 Ga12 Zn36 O90", "side_Å": 12.63, "film's_density_g/cm³": 6.06}, "site": "cell 4, site 117 (In2Zn2), an O that was chosen at random, apart from its cell's others", "that_O_in_the_perfect_film": {"its_metals_(and_how_many_O_each_has)": "Zn at 1.94 Å (4 O), Zn at 1.97 Å (4 O), In at 2.12 Å (5 O), In at 2.27 Å (6 O)", "Bader_charge_e": -1.29, "electron's_potential_energy_over_the_mean_at_O_eV": -0.12, "atoms_within_3.5_Å_xyz": "O 0.00 0.00 0.00; Zn 0.80 -1.49 0.95; Zn 0.91 0.34 -1.71; In -1.82 0.00 1.08; In 0.81 1.88 0.99; O -0.53 -1.29 2.39; O 1.84 1.86 -0.93; O -0.85 1.43 2.30; O 1.95 0.51 2.25; O -0.48 1.11 -2.88; O 0.93 -1.30 -2.71; O 0.05 -3.15 0.04; O -2.94 1.19 -0.32; O -0.39 3.26 -0.11; In -1.70 2.49 -1.65"}, "cell's_gap_eV": {"r²SCAN": 1.13, "HSE06": 2.23, "DD-PBE0": 3.02, "HISS": 3.15, "HSE06, relaxed": 2.29}, "calculated_static_permittivity_in_the_correction": 14.4, "charges": [{"charge": "+2", "starting_structures": "27, of which 3 went to another place or bonding", "film's_change": {"furthest_move": "O by 1.44 Å", "move_over_0.5_Å": "8 O, 7 Zn and 1 In", "bonds_broken": "3 In–O and 7 Zn–O", "bonds_made": "2 In–O and 7 Zn–O"}, "atoms_within_3.5_Å_xyz": "O 1.61 0.64 -0.26; Zn 1.18 -0.86 1.00; O -0.52 -0.98 1.99; In -2.13 0.40 1.39; Zn 1.31 0.43 -2.18; O -0.55 1.58 2.12; In 1.10 2.28 1.00; O -2.84 1.06 -0.50; O -0.12 -3.10 0.04; O -0.37 1.08 -2.91; O 2.01 0.52 2.36; O -0.12 3.26 -0.42; O 1.04 -1.43 -2.78; In -1.67 2.41 -1.70; Zn 0.61 -2.97 -1.74", "formation_energy_eV": {"r²SCAN": 2.72, "HSE06": 2.93, "DD-PBE0": 3.65, "HISS": 4.08, "HSE06, relaxed": 3.08}, "of_which_the_images'_correction_in_r²SCAN_eV": 0.12, "a_lower_form_one_hop_away": {"hop": "the vacancy moves", "barrier_in_r²SCAN_eV": 0.38, "formation_energy_eV": {"r²SCAN": 2.11, "HSE06": 2.29, "DD-PBE0": 2.99, "HISS": 3.3, "HSE06, relaxed": 2.41}}}, {"charge": "+1", "starting_structures": "7, of which 3 gave electrons to the conduction band", "trapped_electrons": {"of_the_highest_filled_level": "In with 4 O has 27% (and gains 0.42 e), Zn with 4 O has 4% (and gains 0.04 e)", "closest_of_those_metals": "In–Zn at 3.16 Å, against 3.01 in the perfect film"}, "film's_change": {"furthest_move": "O by 1.23 Å", "move_over_0.5_Å": "5 O and 3 Zn", "bonds_broken": "2 In–O and 2 Zn–O", "bonds_made": "1 In–O and 3 Zn–O"}, "trapped_electrons'_Kohn–Sham_level_eV": {"r²SCAN": -0.19, "HSE06": -0.6, "DD-PBE0": -1.3, "HISS": -1.01, "HSE06, relaxed": -0.71}, "formation_energy_eV": {"r²SCAN": 3.46, "HSE06": 3.44, "DD-PBE0": 3.82, "HISS": 4.19, "HSE06, relaxed": 3.51}, "of_which_the_images'_correction_in_r²SCAN_eV": 0.08}, {"charge": "0", "starting_structures": "35, of which 8 gave electrons to the conduction band", "trapped_electrons": {"of_the_highest_filled_level": "In with 4 O has 17% (and gains 0.61 e), Zn with 3 O has 13% (and gains 0.39 e), Zn with 4 O has 7% (and gains 0.19 e)", "closest_of_those_metals": "In–Zn at 2.81 Å, against 3.01 in the perfect film"}, "film's_change": {"furthest_move": "O by 0.88 Å", "move_over_0.5_Å": "2 O and 1 Zn", "bonds_broken": "1 In–O and 2 Zn–O", "bonds_made": "1 Zn–O"}, "atoms_within_3.5_Å_xyz": "Zn 0.47 0.17 -1.35; In -1.59 -0.11 0.74; Zn 0.93 -1.34 0.99; In 0.85 2.12 1.02; O 1.69 1.66 -0.87; O -0.83 1.37 2.11; O 1.84 0.41 2.00; O -0.43 -1.33 2.39; O 0.86 -1.27 -2.62; O -0.57 1.07 -2.79; O 0.07 -3.06 0.07; O -3.00 1.23 -0.38; O -0.35 3.33 -0.20", "trapped_electrons'_Kohn–Sham_level_eV": {"r²SCAN": -0.72, "HSE06": -1.36, "DD-PBE0": -2.09, "HISS": -1.9, "HSE06, relaxed": -1.4}, "formation_energy_eV": {"r²SCAN": 3.5, "HSE06": 3.25, "DD-PBE0": 3.29, "HISS": 3.75, "HSE06, relaxed": 3.27}}], "level_(+2/0)_from_the_conduction_edge_eV": {"r²SCAN": 0.39, "HSE06": 0.16, "DD-PBE0": -0.18, "HISS": -0.16, "HSE06, relaxed": 0.1}, "that_level_with_the_lower_forms_one_hop_away_eV": {"r²SCAN": 0.69, "HSE06": 0.48, "DD-PBE0": 0.15, "HISS": 0.23, "HSE06, relaxed": 0.43}, "stable_charge_at_the_conduction_edge,_before_any_hop": {"r²SCAN": "+2", "HSE06": "+2", "DD-PBE0": "0", "HISS": "0", "HSE06, relaxed": "+2"}, "those_methods_agree_on_it": false, "levels_with_every_charge_at_the_chosen_site_eV": {"(+2/+1)": {"r²SCAN": 0.73, "HSE06": 0.51, "DD-PBE0": 0.17, "HISS": 0.12, "HSE06, relaxed": 0.43}, "(+1/0)": {"r²SCAN": 0.04, "HSE06": -0.19, "DD-PBE0": -0.53, "HISS": -0.44, "HSE06, relaxed": -0.24}}, "correlation_energy_U_there,_the_second_electron's_level_less_the_first's_eV": {"r²SCAN": -0.69, "HSE06": -0.69, "DD-PBE0": -0.7, "HISS": -0.56, "HSE06, relaxed": -0.66}, "notes": ["At charge +2, the film doesn't go back once the defect is undone, but in r²SCAN stays 0.13 eV over where it began.", "At charge +1, in r²SCAN and HSE06, the highest filled level lies over the conduction edge or within 0.6 eV of it, so in a larger cell the band may take its electrons.", "In DD-PBE0 and HISS, the other charge is the stable one after that hop."], "note_on_the_runs": "A run of rough relaxations has up to four, with the time of all and the steps of the longest.", "run_times": ["rough r²SCAN relaxations of a search, in our DFT code, 39 runs (161 to 162 atoms): 85 to 1,708 s each on 4 vCPUs (AMD EPYC, Intel Xeon).", "relaxations with a learned potential, and not DFT, 2 runs (161 atoms): 6 to 7 s each on one shared H100.", "r²SCAN relaxation and single point, in our DFT code, 5 runs (161 to 162 atoms): 155 to 433 s each on 8 vCPUs (AMD EPYC, Intel Xeon).", "single points in HSE06, DD-PBE0, HISS, with the search for lower states, in our DFT code, 2 runs (161 atoms): 39 to 49 s each on one H100.", "HSE06 relaxation and single point, in our DFT code, 2 runs (161 atoms): 22 to 31 s each on one H100.", "single points in HSE06, DD-PBE0, HISS, with the search for lower states, in our DFT code (161 atoms): 4,696 s on 16 vCPUs (AMD EPYC).", "HSE06 relaxation and single point, in our DFT code (161 atoms): 1,883 s on 16 vCPUs (AMD EPYC).", "the molecule O₂ in each method, in our DFT code (2 atoms): 46 s on one H200.", "r²SCAN force constants by finite differences, in our DFT code (162 atoms): 204 s on 8 vCPUs (AMD EPYC).", "rough r²SCAN relaxations of a search, in our DFT code (162 atoms): 7 s on one H200.", "r²SCAN relaxation and single point, in our DFT code (162 atoms): 18 s on one H200.", "single points in HSE06, DD-PBE0, HISS, with the search for lower states, in our DFT code (162 atoms): 35 s on one H200.", "HSE06 relaxation and single point, in our DFT code (162 atoms): 26 s on one H200.", "single points in r²SCAN, HSE06, DD-PBE0, HISS, with the search for lower states, in our DFT code (162 atoms): 97 s on one H200.", "single points in HSE06, with the search for lower states, in our DFT code (162 atoms): 31 s on one H200."]}